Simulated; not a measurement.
{"fragment": "CH2CHC(O)CHCHC", "formula": "C6H5O", "face": "Rh(211)", "about": "Part of a network of reactions for the thermal atomic layer deposition of Rh on itself. The slab was cut from the crystal at rev-vdW-DF2's lattice (a = 3.811 Å), and is 8.4 Å thick, with its lowest 50% of atoms held. It has (111) terraces three atoms wide, between (100) steps. In rev-vdW-DF2's tests of this slab with Cl, CO and an adatom, a finer k-mesh than the energies' moved an energy of adsorption by up to 0.02 eV (1.3%), a wider cell (where the site was the same) by 0.006 eV (0.4%), and more held layers by 0.03 eV (1.7%), where the percentages are of those energies' mean size. The clean slab has no moment in rev-vdW-DF2, but r²SCAN+rVV10 has a magnetic state that is 2 meV an atom lower, which isn't used.", "method": "Plane-wave PAW DFT. rev-vdW-DF2 made the structures and vibrations, from starts that learned potentials proposed, and r²SCAN+rVV10, optB88-vdW and RPBE are single points on those structures. optB88-vdW is close kin to rev-vdW-DF2, so their agreement shows little, and RPBE has no dispersion, so it binds large fragments too weakly. A star marks what is adsorbed. Each fragment is alone in its cell on a clean face, where a film that grows is crowded and rough. Energies are electronic, with no zero-point energy unless they say so. The slab is Rh72, with its lowest 36 atoms held, in a cell of 1.07 nm² by 25 Å, with a dipole correction. Its k-mesh is 2×2 shifted for structures and 3×3 for energies, which are extrapolated from a Gaussian smearing of 0.2 eV. Each energy had a search for lower electronic states. rev-vdW-DF2's also tested for a magnet, and the other methods have spin only where it found one. Free molecules and solids were relaxed in rev-vdW-DF2 too, in cells and meshes of their own, and each method has one cutoff for them and the slab. Atoms count as bonded within 1.22 times the sum of their covalent radii plus 0.1 Å, and hollows of different stacking aren't told apart. Wavenumbers are with the slab held still, so by the reduced mass the stretch of a bond to one of its atoms is too low, by up to about half where that atom is much the lighter.", "search": "The learned potential PET-MAD relaxed 112 starts, which were made by docking it at random sites. It then tried 96 changes to the lowest. Another learned potential relaxed 144 more starts. DFT relaxed 5 of the proposed structures.", "known_errors": ["Against 9 binding energies of H, O and small molecules on Ru, Rh and Ir, derived from measurements, the mean absolute error was 0.33 eV (29% of the mean size) in rev-vdW-DF2, 0.49 (43%) in r²SCAN+rVV10, 0.33 (29%) in optB88-vdW and 0.29 (25%) in RPBE. In rev-vdW-DF2, all of them were too strong. RPBE's error is mostly that of NH₃ and two alkanes, which it binds too weakly or not at all. In rev-vdW-DF2, 7 differences between them of over 0.2 eV (0.61 on average) were 25% off, and 100% had the right sign. So rev-vdW-DF2 missed our pass mark (0.2 eV and 25%, with differences under 50% off and 85% right in sign). Trends between faces are barely tested. No measured case had a halogen, a precursor or a large ligand, or was on Mo or a compound.", "A random 75 early fragments were searched again, about three times as hard and from another seed. In rev-vdW-DF2 that found a state over 0.1 eV lower (3% of a mean formation energy) in 6 of them, by at most 0.8 eV. The larger ones among them had had about 50 to 65 starts on PET-MAD, where later ones have 112."], "first_starts_that_became_something_else_on_PET-MAD": {"CH2CC(O)CHCHC* + H*": 3, "cyclo[C(CHCH2)CHCHCO]*": 2, "cyclo[C(CHCHC)CHCH2O]*": 1, "cyclo[C(O)CH(CH2)CH(C)CH]*": 1, "others": 2}, "formation_energy_eV": {"reaction": "6 CH4(g) + H2O(g) → CH2CHC(O)CHCHC* + 10.5 H2(g)", "rev-vdW-DF2": 5.11, "r²SCAN+rVV10": 5.57, "optB88-vdW": 5.17, "RPBE": 7.84, "range": "2.73 eV, 46% of their mean size (0.46 eV without RPBE)", "signs": "agree"}, "in_rev-vdW-DF2": {"bonded": "C to 3 Rh; C to 1 Rh (×5); O to 1 Rh", "bonds_to_the_slab_Å": {"C1–Rh(s)": [1.99, 1.99, 2.02], "C2–Rh(s)": [2.31], "C4–Rh(s)": [2.24], "C6–Rh(s)": [2.17], "O7–Rh(s)": [2.13], "C8–Rh(s)": [2.22], "C10–Rh(s)": [2.12]}, "own_bonds_Å": {"C1–C2": 1.45, "C2–C4": 1.44, "C4–C6": 1.47, "C6–O7": 1.33, "C6–C8": 1.45, "C8–C10": 1.44}, "bader_charge_e": -0.85, "bader_charges_e": {"C1": -0.32, "C2": -0.06, "C4": -0.08, "C6": 0.57, "O7": -1.03, "C8": -0.08, "C10": -0.11}, "work_function_eV": {"clean": 5.15, "with_it": 4.49}, "d_band_centre_of_the_bonded_atoms_when_clean_eV": -1.75, "largest_move_of_a_slab_atom_Å": 0.19, "wavenumbers_cm-1": "106 125 211 277 290 319 338 366 388 441 451 503 544 594 640 715 745 808 826 867 916 995 1013 1091 1143 1159 1257 1311 1341 1380 1413 2967 3012 3033 3040 3052", "poses_and_their_eV_above_it_on_the_structures_mesh": [["C to 3 Rh; C to 1 Rh (×5); O to 1 Rh", 0.0], ["C to 3 Rh; C to 1 Rh (×4); O to 1 Rh", 0.03], ["C to 4 Rh; C to 1 Rh (×4); O to 1 Rh", 0.04], ["C to 3 Rh; C to 1 Rh (×4); O to 1 Rh", 0.1], ["C to 4 Rh; C to 1 Rh (×5); O to 1 Rh", 0.12]], "structure_Å": "C1 0.00 0.00 0.25; C2 -0.70 -0.80 1.24; H3 -1.44 -0.25 1.83; C4 -0.36 -2.12 1.70; H5 -0.88 -2.47 2.60; C6 0.91 -2.80 1.40; O7 1.86 -2.14 0.73; C8 1.19 -4.11 1.95; H9 0.47 -4.52 2.67; C10 2.47 -4.76 1.81; H11 3.32 -4.11 1.57; H12 2.70 -5.53 2.55; Rh(s) -0.60 -0.79 -1.47; Rh(s) -0.26 1.78 -0.60; Rh(s) 1.85 0.06 -0.55; Rh(s) -1.92 -2.39 0.12; Rh(s) 0.06 -4.27 0.05; Rh(s) 1.57 -2.50 -1.35; Rh(s) 2.17 -5.92 0.05"}, "run_times": ["a search for a fragment's poses with the learned potential PET-MAD (84 atoms): 842 s on 16 vCPUs (Intel Xeon).", "relaxations with a learned potential, and not DFT (84 atoms): 34 s on one shared H100.", "rev-vdW-DF2 relaxation of a slab, 6 runs (72 to 84 atoms): 34 to 339 s each on 16 vCPUs (AMD EPYC, Intel Xeon).", "rev-vdW-DF2 single point on a slab, with a search for lower electronic states, 4 runs (72 to 84 atoms): 25 to 607 s each on 16 vCPUs (AMD EPYC).", "r²SCAN+rVV10 single point on a slab, with a search for lower electronic states, 2 runs (72 to 84 atoms): 122 to 358 s each on 16 vCPUs (AMD EPYC, Intel Xeon).", "optB88-vdW single point on a slab, with a search for lower electronic states, 2 runs (72 to 84 atoms): 38 to 227 s each on 16 vCPUs (AMD EPYC, Intel Xeon).", "RPBE single point on a slab, with a search for lower electronic states, 2 runs (72 to 84 atoms): 29 to 88 s each on 16 vCPUs (AMD EPYC, Intel Xeon).", "rev-vdW-DF2 force constants of an adsorbate by finite differences in the DFT code, 2 runs (84 atoms): 649 to 2,293 s each on 16 vCPUs (AMD EPYC, Intel Xeon)."]}